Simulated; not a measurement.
{"formula": "C4H9Br2NO2Pb2", "space_group": "P-1", "property": "refractive index and optical absorption", "method": {"name": "r²SCAN+rVV10 by independent particles, moved to HSE06's gap, without excitons, local fields, phonons or spin–orbit coupling", "program": "dft", "known_error": "In our tests on 54 crystals with direct gaps over 1.2 eV, it missed the refractive index measured below the gap by 3% on average, while Abbe numbers were about a quarter too high, and absorption near the edge was often only half the measured."}, "notes": ["Local fields, which are strong in a molecule or a molecular ion, would lower the index most along its bonds, and can halve the birefringence, though they hardly changed a carbonate's. If p, d or f levels of Pb form a band edge, spin–orbit coupling mixes them, which can brighten a weak or forbidden transition, though not one that parity forbids, and can shrink the spread between polarisations.", "The onsets share the error of HSE06's gap. In our tests on ten halides of Tl or Pb, HSE06 without spin–orbit coupling missed the measured gap by 0.3 eV on average, either way.", "In our tests on five halides of Tl or Pb, HSE06's gap with the coupling was 0.4 to 1.0 eV narrower than the measured one.", "Coordinates of k are in the reciprocal axes of the conventional cell.", "The remaining notes are on the crystal's structure and ground state.", "The gap in r²SCAN+rVV10 is typically 20 to 30% too narrow, by our tests.", "With spin–orbit coupling a gap in r²SCAN+rVV10 is usually too narrow, so it needn't be nearer the real one than the gap without."], "caution": "Some of these results are doubtful; see the notes after them.", "values": {"refractive_index_at_long_wavelengths": 1.93, "electronic_permittivity": 3.72, "refractive_index_at_589_nm": 1.99, "refractive_index_at_589_nm_by_polarisation": {"nearly perpendicular to the bc plane": 1.94, "at 13° from b": 1.99, "at 15° from c": 2.04}, "birefringence_at_long_wavelengths": 0.085, "birefringence_at_589_nm": 0.102, "abbe_number": 21, "onset_of_direct_absorption_at_1_per_μm_eV": 4.24, "onset_above_band_gap_eV": 0.23, "onset_of_direct_absorption_at_10_per_μm_eV": 4.37, "direct_absorption_at_589_nm_per_μm": 0, "efficiency_of_an_ideal_solar_cell_0.5_μm_thick_by_direct_absorption_percent": 0.0}, "structure": {"cell": {"a": 9.224, "b": 9.307, "c": 12.993, "alpha": 87.01, "beta": 69.67, "gamma": 81.32}, "sites": [["N", "2i", 0.2133, 0.1693, 0.3948], ["N", "2i", 0.2674, 0.7185, 0.0444], ["H", "2i", 0.0074, 0.6108, 0.0222], ["H", "2i", 0.0365, 0.1092, 0.3496], ["H", "2i", 0.0498, 0.6627, 0.7186], ["H", "2i", 0.0579, 0.444, 0.8393], ["H", "2i", 0.1095, 0.4169, 0.2863], ["H", "2i", 0.0954, 0.7423, 0.8991], ["H", "2i", 0.1706, 0.6133, 0.1905], ["H", "2i", 0.1948, 0.1617, 0.2374], ["H", "2i", 0.2161, 0.0659, 0.4242], ["H", "2i", 0.2302, 0.4974, 0.074], ["H", "2i", 0.2534, 0.7923, 0.7878], ["H", "2i", 0.3407, 0.5939, 0.8979], ["H", "2i", 0.3444, 0.3988, 0.2567], ["H", "2i", 0.3632, 0.7167, 0.0668], ["H", "2i", 0.4317, 0.1407, 0.266], ["H", "2i", 0.4287, 0.7523, 0.8919], ["H", "2i", 0.4368, 0.1566, 0.4004], ["H", "2i", 0.5043, 0.3773, 0.303], ["Pb", "2i", 0.0939, 0.3299, 0.5565], ["Pb", "2i", 0.1001, 0.9551, 0.1089], ["Pb", "2i", 0.3153, 0.1249, 0.8059], ["Pb", "2i", 0.3203, 0.6517, 0.4885], ["C", "2i", 0.0091, 0.633, 0.1038], ["C", "2i", 0.0302, 0.3385, 0.3274], ["C", "2i", 0.12, 0.1869, 0.3226], ["C", "2i", 0.1746, 0.6065, 0.1058], ["C", "2i", 0.2015, 0.7939, 0.8778], ["C", "2i", 0.3184, 0.7078, 0.9242], ["C", "2i", 0.3747, 0.1988, 0.3446], ["C", "2i", 0.3821, 0.3604, 0.3262], ["O", "2i", 0.0543, 0.616, 0.5628], ["O", "2i", 0.0589, 0.2224, 0.8649], ["O", "2i", 0.1607, 0.9399, 0.9164], ["O", "2i", 0.2885, 0.4386, 0.4221], ["Br", "2i", 0.2369, 0.992, 0.6213], ["Br", "2i", 0.2615, 0.8121, 0.3085], ["Br", "2i", 0.3398, 0.2155, 0.009], ["Br", "2i", 0.3368, 0.4176, 0.6786]], "relaxed_in": "r²SCAN+rVV10", "starting_structure": "a measured one from the Crystallography Open Database"}, "ground_state": {"method": "r²SCAN+rVV10", "program": "dft", "energy_above_hull_meV_per_atom": 130, "magnetic_order": "none"}, "notes_on_the_results": {"notes": ["Every transition is moved up by 0.58 eV, which makes the least direct gap 4.12 eV, as in HSE06. The band gap in HSE06 is 4.02 eV, and without phonons nothing is absorbed between the two.", "The transition across r²SCAN+rVV10's least direct gap, at a point near k = (0.42, 0.13, −0.24), is weak: its Kane energy 2|p|²/m is 0.12 eV, as a mean over polarisations. The first transition at that point whose mean Kane energy is 1 eV or more lies 0.75 eV higher.", "Some polarisation reaches 1 per μm at 4.17 eV, and at 4.37 eV all of them do, a spread of 0.21 eV. The first polarisation lies at 28° from b and the last at 41° from a, 81° apart.", "Up to 11 eV, the mean ε₂, smoothed by 0.1 eV, has a peak of 5.1 at 6.2 eV.", "Spin–orbit coupling, which is left out, narrows the least direct gap by 0.44 eV, and may move the onsets by as much.", "The remaining notes are on the crystal's structure and ground state.", "The ground state's band edges weren't searched for again with spin–orbit coupling, so its gap with that may be too wide."]}, "run_times": {"this_property": ["HSE06 single point with band energies (80 atoms, 6 k-points, bands at 7 k-points): 49 s on 32 vCPUs (AMD EPYC).", "r²SCAN+rVV10 single point with independent-particle optics (80 atoms, 18 k-points, 394 bands, k·p interpolation between the k-points): 1.7 min on 16 vCPUs (AMD EPYC).", "r²SCAN+rVV10 single point with independent-particle optics (80 atoms, 18 k-points, 1 k-point for the optics, 132 empty bands): 64 s on 16 vCPUs (AMD EPYC).", "Together these used 70 vCPU-minutes."]}}